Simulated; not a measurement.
{"formula": "C10H8AgClN2", "space_group": "C2/c", "property": "effective masses", "method": {"name": "r²SCAN+rVV10 without spin–orbit coupling or phonons, as the bare bands' conductivity masses, averaged over each edge's carriers at 300 K", "program": "The DFT code and BoltzTraP2 26.3.1"}, "notes": ["A carrier's mass is the harmonic mean over directions.", "The distance to the next band is the least at one k-point, among the states within 0.1 eV of the edge.", "Values are capped at 50 mₑ. A heavier mass is only rough, and the interpolation's noise can make it far too light.", "Coordinates of k are in the reciprocal axes of the conventional cell.", "The remaining notes are on the crystal's structure and ground state.", "r²SCAN+rVV10 puts Cu's and Ag's filled d levels too high, so such a compound's gap is typically 0.6 to 1.1 eV too narrow, and can close."], "caution": "Some of these results are doubtful; see the notes after them.", "structure": {"cell": {"a": 12.827, "b": 13.328, "c": 5.833, "beta": 116.54}, "sites": [["Ag", "4e", 0, 0.0822, 0.25], ["C", "8f", 0.064, 0.3648, 0.3128], ["C", "8f", 0.1256, 0.3988, 0.1821], ["C", "8f", 0.1285, 0.3368, 0.5687], ["C", "8f", 0.2458, 0.4059, 0.3103], ["C", "8f", 0.2487, 0.3467, 0.6828], ["N", "8f", 0.1929, 0.1186, 0.4422], ["H", "8f", 0.0803, 0.4229, -0.0158], ["H", "8f", 0.086, 0.3039, 0.6749], ["H", "8f", 0.198, 0.1729, 0.1178], ["H", "8f", 0.2034, 0.068, 0.7849], ["Cl", "4e", 0, 0.8798, 0.25]], "relaxed_in": "r²SCAN+rVV10", "starting_structure": "a measured one from the Crystallography Open Database"}, "values": {"electron_mass_mₑ": 11, "electron_masses_by_direction_mₑ": {"along c": 5.2, "normal to the bc plane": 19, "along b": 43}, "electron_mass_within_layers_mₑ": 8.1, "electron_density_of_states_mass_mₑ": 10, "effective_density_of_conduction_states_at_300_K_per_cm3": 8.5e+20, "conduction_bottom_at": "near k = (0.4, 0.02, 0.38)", "distance_to_the_next_conduction_band_eV": 0.0, "hole_mass_mₑ": 2.2, "hole_masses_by_direction_mₑ": {"along c": 0.78, "normal to the bc plane": 19, "along b": "over 50"}, "hole_mass_within_layers_mₑ": 1.5, "hole_density_of_states_mass_mₑ": 6.7, "effective_density_of_valence_states_at_300_K_per_cm3": 4.4e+20, "valence_top_at": "near k = (0.11, 0.06, 0.47)", "distance_to_the_next_valence_band_eV": 0.0}, "ground_state": {"method": "r²SCAN+rVV10", "program": "dft", "energy_above_hull_meV_per_atom": 236, "magnetic_order": "none"}, "notes_on_the_results": {"notes": ["Holes, whose edge lies at a point near k = (0.11, 0.06, 0.47): 0.78 mₑ along c, 18.7 normal to the bc plane and 55 along b, with a harmonic mean of 2.22. Within the layers the mass runs from 0.78 mₑ along c to 18.7 normal to the bc plane, with a harmonic mean of 1.50. Their density-of-states mass, with all bands and valleys, is 6.72 mₑ. At the edge's own wavevector, the next band lies 0.03 eV lower. Among the states within 0.1 eV of the edge, that vertical distance falls to zero."], "on_the_method": {"known_error": "We have no test on bands as narrow as its electrons', whose masses depend strongly on the functional, and whose real carriers often hop as small polarons, while in our tests the holes' masses of nine semiconductors were 13% off HSE06's."}}, "run_times": {"this_property": ["r²SCAN+rVV10 single point with band energies, 7 runs (44 atoms, 24 k-points): from 6 s (bands at 2 k-points) to 30 s (bands at 320 k-points) on 16 vCPUs (AMD EPYC), summing to 2.2 min.", "BoltzTraP2, band interpolation and Boltzmann transport (44 atoms, 4 bands, 462 irreducible k-points): 23 s on 4 vCPUs (AMD EPYC).", "Together these used 38 vCPU-minutes."]}}